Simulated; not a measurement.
{"formula": "ZnFe5O8", "space_group": "I-4m2", "property": "Bader charges", "method": {"name": "r²SCAN+U (U = 2.5 eV on Fe), with Bader's analysis of the density", "program": "our DFT code", "known_error": "In our tests on over 100 crystals, our DFT code's and VASP's mean charges of an element differed by 0.01 e in the median, and by about 0.3 e at most, in perchlorates, where our DFT code's match a calculation with all the electrons."}, "notes": ["Sites are numbered by element in the order of the structure's list, and are given only where an element's atoms differ by 0.05 e or more.", "A Bader charge is not an oxidation state: in a salt it's usually smaller, and in an alloy it also counts how the atoms share the space.", "Our own script averages the atoms' charges, and gives any maximum of the density on a bond between two like atoms of a non-metal or metalloid to those atoms.", "The remaining notes are on the crystal's structure and ground state.", "In our tests on oxides, the gap in r²SCAN with a U missed measured ones by 0.5 eV on average, and was about as often too wide as too narrow.", "r²SCAN+U can choose the wrong magnetic order, or give one to a crystal that really has none.", "With a U, an order of the d orbitals can distort a crystal far more than it really does."], "values": {"mean_charges_e": {"Zn": 1.34, "Fe": 1.82, "O": -1.31}, "charges_of_unlike_sites_e": {"Fe1": 1.46, "Fe2": 1.91}, "mean_basin_volumes_Å3": {"Zn": 10.9, "Fe": 8.3, "O": 12.5}}, "structure": {"cell": {"a": 5.963, "c": 8.555}, "sites": [["Zn", "2a", 0, 0, 0], ["Fe", "2c", 0, 0.5, 0.25], ["Fe", "8i", 0.2493, 0, 0.3749], ["O", "8i", 0.2311, 0, 0.612], ["O", "8i", 0.268, 0, 0.1363]], "relaxed_in": "r²SCAN+U (U = 2.5 eV on Fe)", "starting_structure": "a calculated one from the Materials Project"}, "ground_state": {"method": "r²SCAN+U", "program": "our DFT code", "energy_above_hull_meV_per_atom": 8, "magnetic_order": "ferrimagnetic"}, "notes_on_the_results": {"notes": ["The remaining notes are on the crystal's structure and ground state.", "The crystal's structure is within 0.1 Å of space group F-43m.", "The crystal's relaxation began in space group F-43m with 14 atoms in the primitive cell, and didn't keep that symmetry."]}, "run_times": {"this_property": ["Our DFT code, r²SCAN+U single point with Bader charges (14 atoms, 245 k-points, spin-polarised): 72 s on 4 vCPUs (AMD EPYC)."]}}